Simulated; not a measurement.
{"formula": "CsRbCu2F8", "space_group": "I-4", "property": "spin–orbit splittings at the band edges", "method": {"name": "r²SCAN with spin–orbit coupling", "program": "dft", "known_error": "In our tests on 11 semiconductors with no atom heavier than tellurium, r²SCAN's split-off energies were typically 5% under the measured ones (in Carrier and Wei, arXiv:cond-mat/0403409), while its gaps are usually too narrow, and its spin splittings have had only one test against measurement (Sakano et al., arXiv:1205.3005)."}, "notes": ["The bands, and so the gap, were made self-consistent with spin–orbit coupling, with no atom moved.", "Coordinates of k are in the reciprocal axes of the conventional cell.", "The remaining notes are on the crystal's structure and ground state.", "In our tests on oxides and fluorides of Cu or Ag that is beyond divalent, the gap in r²SCAN was typically 45 to 65% narrower than HSE06's, which may itself be too wide."], "values": {"r²SCAN_gap_without_the_coupling_eV": 1.83, "r²SCAN_gap_with_the_coupling_eV": 1.8, "valence_top_at": "zone-boundary point k = (0, 0, 1)", "conduction_bottom_at": "zone-boundary point k = (0, 0, 1)", "valence_spin_splitting_meV": 0, "valence_spin_splitting_coefficient_α_eV_Å": "under 0.05", "conduction_spin_splitting_meV": 0, "conduction_spin_splitting_coefficient_α_eV_Å": "under 0.05"}, "structure": {"cell": {"a": 6.037, "c": 10.808}, "sites": [["Cs", "2a", 0, 0, 0], ["Rb", "2c", 0, 0.5, 0.25], ["Cu", "2b", 0, 0, 0.5], ["Cu", "2d", 0, 0.5, 0.75], ["F", "8g", 0.0038, 0.2897, 0.4929], ["F", "8g", 0.0791, 0.7792, 0.7526]], "relaxed_in": "r²SCAN", "starting_structure": "a calculated one from the Alexandria database"}, "ground_state": {"method": "r²SCAN", "program": "dft", "energy_above_hull_meV_per_atom": 57, "magnetic_order": "none"}, "notes_on_the_results": {"notes": ["Without the coupling, neither edge is a threefold level that lies clear of the other bands, so no split-off energy is given.", "Spins at the valence edge: the band's two branches lie within 1 meV of each other. Near the zone-boundary point k = (0, 0, 1) they have no splitting that is linear in k, or one with a coefficient under 0.05 eV Å. The fit gives about 0.021, which is too small to be resolved here.", "Spins at the conduction edge: the band's two branches lie within 1 meV of each other. Near the zone-boundary point k = (0, 0, 1) they have no splitting that is linear in k, or one with a coefficient under 0.05 eV Å."]}, "run_times": {"this_property": ["r²SCAN+SOC single point with band energies (12 atoms, 4×4×4 k-mesh, with a search for the band edges over many further k-points): 20 s on 16 vCPUs (Intel Xeon)."]}}